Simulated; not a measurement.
{"formula": "TaNb2Au2", "space_group": "I4/mmm", "property": "relaxed structure and formation energy", "method": {"name": "r²SCAN", "program": "our DFT code", "known_error": "On alloys and other crystals with few anions or none in our tests, it missed measured formation enthalpies by 0.05 eV per atom and volumes by 1.5% on average. Its competing phases and elements may have used one too. Put on one zero, their energies agreed within 0.13 meV per atom in nine of ten, but about one magnetic run in fifty ended in another state."}, "notes": ["A learned potential took the relaxation's first steps, and DFT finished it. No distortion of lower symmetry was looked for, except any that an order of spins or orbitals brings, so the crystal may be unstable against one.", "The values with spin–orbit coupling rest on a further run, with no atom moved. All the others leave it out. In our tests on six compounds, our DFT code and VASP differed by 0.01 eV per atom on average in the coupling's effect on the formation energy.", "The hull is built from a list of measured and predicted phases of these elements, in the same method. Most of those were relaxed by a learned potential and then loosely by DFT, which in a few left the potential's cell as it was.", "In our tests the cohesive energies of 22 transition metals missed by 0.4 eV per atom on average, and a compound carries its elements' errors in proportion.", "The states at the Fermi level are averaged over about 0.1 eV.", "The formation energy is relative to bcc Ta, bcc Nb and fcc Au.", "Our list of phases has no other structure of this formula, so none was compared."], "values": {"formation_energy_eV_per_atom": -0.182, "energy_above_hull_meV_per_atom": 5, "cohesive_energy_eV_per_atom": 5.71, "band_gap_eV": 0.0, "states_at_fermi_level_per_eV_per_atom": 0.69, "unenhanced_sommerfeld_coefficient_mJ_per_K2_per_mol_of_atoms": 1.62, "density_g_per_cm3": 14.31, "volume_Å3_per_atom": 17.66, "magnetic_order": "none", "formation_energy_with_spin_orbit_eV_per_atom": -0.201, "band_gap_with_spin_orbit_eV": 0.0, "states_at_fermi_level_with_spin_orbit_per_eV_per_atom": 0.71, "dimensions_of_bonding": 3, "is_polar": false, "nearest_neighbours_Å": {"Nb–Au": 2.84, "Ta–Nb": 2.85}, "neighbours": {"Ta": "8 Nb at 2.85 Å, 2 Au at 3.05 Å and 4 Ta at 3.40 Å", "Nb": "5 Au (4 at 2.84 and 1 at 3.06 Å), 4 Ta at 2.85 Å and 5 Nb (1 at 3.09 and 4 at 3.40 Å)", "Au": "5 Nb (4 at 2.84 and 1 at 3.06 Å), 4 Au at 2.86 Å and 1 Ta at 3.05 Å"}, "lowest_mixture_of_other_formulas": [{"formula": "Nb3Au2", "space_group": "I4/mmm", "share_of_atoms": 0.5, "formation_energy_eV_per_atom": -0.193, "structure_is_from": "the Materials Project"}, {"formula": "Ta2NbAu2", "space_group": "I4/mmm", "share_of_atoms": 0.5, "formation_energy_eV_per_atom": -0.18, "structure_is_from": "OQMD"}], "energy_above_that_mixture_meV_per_atom": 5}, "structure": {"cell": {"a": 3.395, "c": 15.317}, "sites": [["Ta", "2a", 0, 0, 0], ["Nb", "4e", 0, 0, 0.3993], ["Au", "4e", 0, 0, 0.1994]], "relaxed_in": "r²SCAN", "before_relaxation": {"source": "a calculated one from the Open Quantum Materials Database", "space_group": "I4/mmm", "cell": {"a": 3.406, "c": 15.422}, "sites": [["Ta", "2a", 0, 0, 0], ["Nb", "4e", 0, 0, 0.4003], ["Au", "4e", 0, 0, 0.199]]}}, "notes_on_the_results": {"notes": ["The relaxed crystal is itself among the listed phases, one from OQMD.", "No lower state came from starting with parallel or opposed spins."]}, "run_times": {"relaxation_and_ground_state": ["The learned potential PET-MAD, first guess at the structure, which DFT may not use (5 atoms): 16 s on 4 vCPUs (AMD EPYC).", "Our DFT code, r²SCAN single point, 11 runs: from 7 s (5 atoms, 100 k-points, spin-polarised) to 30 s (10 atoms, 256 k-points, spin-polarised, light settings) on 4 vCPUs (AMD EPYC), summing to 2.9 min.", "Our DFT code, r²SCAN relaxation (5 atoms, 512 k-points, 5 steps): 15 s on 4 vCPUs (AMD EPYC).", "Our DFT code, r²SCAN relaxation (5 atoms, 1,125 k-points, 3 steps): 8 s on 16 vCPUs (AMD EPYC).", "Our DFT code, r²SCAN single point with band energies (5 atoms, 512 k-points, bands at 223 k-points): 15 s on 4 vCPUs (AMD EPYC).", "Our DFT code, r²SCAN single point with density of states (5 atoms, 243 k-points, 1,944-point k-mesh for the density of states): 11 s on 4 vCPUs (AMD EPYC).", "Our DFT code, r²SCAN+SOC single point with density of states (5 atoms, 243 k-points, 1,944-point k-mesh for the density of states): 11 s on 16 vCPUs (AMD EPYC).", "Together these used 20 vCPU-minutes."]}}